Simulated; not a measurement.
{"formula": "Li4Ni3Mn(PO4)4", "space_group": "Pm", "property": "effective masses", "method": {"name": "r²SCAN+U without spin–orbit coupling or phonons, as the bare bands' conductivity masses, averaged over each edge's carriers at 300 K", "program": "The DFT code and BoltzTraP2 26.3.1"}, "notes": ["A carrier's mass is the harmonic mean over directions.", "The distance to the next band is the least at one k-point, among the states within 0.1 eV of the edge.", "A density-of-states mass is that of one band with both spins which would hold as many carriers.", "The moments are held in their order, which a real crystal may have lost at 300 K. Another order, even of nearly the same energy, can halve or double a heavy mass.", "Values are capped at 50 mₑ. A heavier mass is only rough, and the interpolation's noise can make it far too light.", "These masses can depend strongly on the U, and with the same U two codes differed by a quarter in one of our tests. Real carriers in such a crystal may hop as small polarons, which are left out.", "Coordinates of k are in the reciprocal axes of the conventional cell.", "The remaining notes are on the crystal's structure and ground state.", "In our tests on oxides, the gap in r²SCAN with a U missed measured ones by 0.5 eV on average, and was about as often too wide as too narrow.", "r²SCAN+U can choose the wrong magnetic order, or give one to a crystal that really has none."], "caution": "Some of these results are doubtful; see the notes after them.", "values": {"electron_mass_mₑ": 8.8, "electron_masses_by_direction_mₑ": {"along b": 3.1, "at 2° from the normal to the ab plane": "over 50", "at 2° from a": "over 50"}, "electron_density_of_states_mass_mₑ": 8.7, "effective_density_of_conduction_states_at_300_K_per_cm3": 6.5e+20, "conduction_bottom_at": "zone-boundary point k = (0.5, 0.5, 0)", "distance_to_the_next_conduction_band_of_its_spin_eV": 0.03, "distance_to_the_conduction_bottom_of_the_other_spin_eV": 0.05, "hole_mass_mₑ": "over 50", "hole_masses_by_direction_mₑ": {"along b": "over 50", "at 10° from the normal to the bc plane": "over 50", "at 10° from c": "over 50"}, "hole_density_of_states_mass_mₑ": 17, "effective_density_of_valence_states_at_300_K_per_cm3": 1.7e+21, "valence_top_at": "zone-boundary point k = (0, 0.5, 0.5)", "distance_to_the_next_valence_band_of_its_spin_eV": 0.09, "distance_to_the_valence_top_of_the_other_spin_eV": 1.25}, "structure": {"cell": {"a": 4.691, "b": 5.914, "c": 10.142, "beta": 89.95}, "sites": [["Li", "2c", 0, 0.249, 0], ["Li", "2c", 0.4959, 0.2508, 0.4917], ["Ni", "1a", 0.0158, 0, 0.7177], ["Ni", "1a", 0.48, 0, 0.2224], ["Ni", "1b", 0.9768, 0.5, 0.272], ["Mn", "1b", 0.5186, 0.5, 0.773], ["P", "1a", 0.5874, 0, 0.9037], ["P", "1a", 0.9133, 0, 0.4019], ["P", "1b", 0.0782, 0.5, 0.582], ["P", "1b", 0.4122, 0.5, 0.0949], ["O", "1a", 0.238, 0, 0.3967], ["O", "1a", 0.2631, 0, 0.8947], ["O", "1a", 0.6997, 0, 0.0466], ["O", "1a", 0.7923, 0, 0.5434], ["O", "1b", 0.2046, 0.5, 0.4414], ["O", "1b", 0.2903, 0.5, 0.954], ["O", "1b", 0.7372, 0.5, 0.0977], ["O", "1b", 0.7543, 0.5, 0.5844], ["O", "2c", 0.2125, 0.2921, 0.6534], ["O", "2c", 0.2736, 0.2924, 0.165], ["O", "2c", 0.7315, 0.2042, 0.8332], ["O", "2c", 0.7733, 0.2062, 0.3305]], "relaxed_in": "r²SCAN+U (U = 2.4 eV on Ni and 1.7 eV on Mn)", "starting_structure": "a calculated one from the Materials Project"}, "ground_state": {"method": "r²SCAN+U", "program": "dft", "energy_above_hull_meV_per_atom": 4, "magnetic_order": "ferrimagnetic"}, "notes_on_the_results": {"notes": ["Electrons, whose edge lies at the zone-boundary point k = (0.5, 0.5, 0): 3.09 mₑ along b, 76 at 2° from the normal to the ab plane and 340 at 2° from a, with a harmonic mean of 8.84. Their density-of-states mass, that of one band with both spins which would hold as many carriers as all their valleys do, is 8.72 mₑ. At the edge's own wavevector, the next band of its spin lies 0.07 eV higher. Among the states within 0.1 eV of the edge, that vertical distance falls to about 0.03 eV. The other spin's edge lies about 0.05 eV higher.", "The valence band comes within 0.02 eV of its top at the zone-boundary point k = (0.5, 0.5, 0) too.", "Holes, whose edge lies at the zone-boundary point k = (0, 0.5, 0.5): 55 mₑ along b, 130 at 10° from the normal to the bc plane and 330 at 10° from c, with a harmonic mean of 100. Their band comes within 0.02 eV of that edge at the zone-boundary point k = (0.5, 0.5, 0), where the gap counts as direct. Their density-of-states mass, that of one band with both spins which would hold as many carriers as all their valleys do, is 16.7 mₑ. At the edge's own wavevector, the next band of its spin lies 0.39 eV lower. Among the states within 0.1 eV of the edge, that vertical distance falls to about 0.09 eV. The other spin's edge lies about 1.25 eV lower."], "on_the_method": {"known_error": "We have no test on magnets or on bands as narrow as its electrons' and holes', whose masses depend strongly on the functional and the U, and whose real carriers often hop as small polarons."}}, "run_times": {"this_property": ["r²SCAN+U single point with band energies, 4 runs (28 atoms, 128 k-points, spin-polarised): from 83 s (bands at 57 k-points) to 4.1 min (bands at 320 k-points) on 16 vCPUs (Intel Xeon), summing to 12 min.", "BoltzTraP2, band interpolation and Boltzmann transport (28 atoms, 8 bands, 313 irreducible k-points): 5 s on 4 vCPUs (AMD EPYC).", "Together these used 3.2 vCPU-hours."]}}